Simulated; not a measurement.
{"material": "amorphous SiO₂/largely crystalline HfO₂ with an oxide layer of 75% Zr and 25% P", "family": "dipole layers between amorphous silica and largely crystalline hafnia", "design": {"dopant": "P", "codopant": "Zr", "share": 75}, "added_cations_1e14_per_cm2": {"P": 1.81, "Zr": 5.44}, "method": "Learned potentials made this structure. NEP89 quenched the two films, and PET-MAD relaxed them, and then, with every mass set to 25 u, melted the middle of the stack at 5000 K, held it at 3200 K for 4.5 ps, cooled it to 1400 K in 9 ps and then to 100 K, and relaxed it. r²SCAN at 500 eV (PAW, Γ point, dipole correction) then relaxed it for up to 12 steps, towards 0.12 eV/Å. Atoms tagged 0 stayed where the potentials put them, and those tagged 2 moved as one body. The undoped stacks' and crystalline oxides' values were calculated beforehand in the DFT code, with the same PAW files. A threshold shift is the vacuum step of a blank, which is the same stack with a layer of HfO₂, less this stack's. In trials with P alone, no chain of bonds joined the silica to the hafnia in 3 of 16 cells. The shift of such a cell is that of two separate faces with the oxide between them, and not of a bonded gate stack.", "check_against_measurements": "This method missed its check: for six elements, differences between mean shifts were 0.32 V off, where 0.25 was allowed and predicting no change gives 0.44. That supports a large change's direction, and not its size. The other quantities are unchecked. No measured shift was compared for P. No measured shift was compared for Zr.", "limits": "There is no silicon channel, gate metal or fixed charge, and the layer was put at the interface by hand. The potentials have no explicit long-range electrostatics. PET-MAD's energies favour large dipoles more than r²SCAN's do, so it probably exaggerates differences between layers. The slab's free faces can set its gap. The melt's height is fixed by an assumed volume for each oxide, which the added thickness mostly repeats.", "note": "This is one small glass. Its step scatters from glass to glass by 0.6 to 1.2 V, depending on the layer, so only the mean of many is a prediction. A state's shares are as the DFT code divides it among the atoms, and another division would give other shares.", "zero_of_the_shifts": "The blank only adds HfO₂ to HfO₂, which should shift nothing, yet its vacuum step lies 0.26 ± 0.05 V from that of the stack with no layer, for an unknown cause. So the zero of these shifts is unsure by about that much, and those from the blank were mostly more negative than the measured ones. This layer's mean shift is negative from the blank and positive from the stack with no layer, so the calculation doesn't show which way it moves a threshold.", "threshold_shift_of_all_cells_V": {"mean": -0.114, "standard_error": 0.075, "cells": 125, "mean_from_the_stack_with_no_layer": 0.138}, "r2SCAN": {"vacuum_step_hafnia_less_silica_eV": -1.252, "slab_gap_eV": 4.103, "highest_filled_state_shares": {"Si": 0.0, "O": 0.95, "Hf": 0.05, "Zr": 0.0, "P": 0.0}, "lowest_empty_state_shares": {"Si": 0.0, "O": 0.41, "Hf": 0.56, "Zr": 0.03, "P": 0.0}, "threshold_shift_V": -0.257, "largest_force_left_eV_per_angstrom": 0.093, "dopants": {"P": {"effective_coordination_number": 3.97, "oxygen_bond_angstrom": 1.537, "share_of_its_oxygens_on_Si": 0.12, "share_of_its_oxygens_on_Hf": 0.5}, "Zr": {"effective_coordination_number": 5.04, "oxygen_bond_angstrom": 2.057, "share_of_its_oxygens_on_Si": 0.44, "share_of_its_oxygens_on_Hf": 0.44}}, "Si_O_Si_bridges": 42, "oxygens_on_one_Si": 12, "O_O_bonds": 0}, "structure_from_the_learned_potentials": {"cell_angstrom": [10.5, 10.5, 30.0], "elements": "Si O O O O O O Si O Si O O Si O Si Si O O O O O O O Si O Si Si Si O Si O O Si O Si O O O Si Si O O O O O O Si Si O O O O O O Si Si O O O O O Si Si O O O O Si O Si O Si O Hf Hf O Hf Hf Hf O O Hf Hf O O Hf Hf O Hf O O O O O O O Hf O Hf Hf O O O Hf O O O O O O Hf O O Hf O O O Hf O O O Hf O O O Hf O Hf O O O O O O O Hf Hf O Hf Hf O O O O O O O Zr O P O O Zr O O O O O Zr O O O O Zr O Zr Zr O P", "tags": "0001010101010001011001101010100111000001011010011110001100101100101111101222212122212212112121222111122122112211111112222221122111212121122121111111111111111111111111111", "positions_angstrom": [[4.192, 7.309, 6.564], [10.113, 2.678, 7.24], [5.676, 0.878, 5.442], [3.835, 4.927, 12.57], [7.445, 2.252, 6.947], [4.115, 1.019, 19.705], [2.158, 2.069, 6.718], [5.715, 8.202, 11.977], [2.629, 6.923, 6.336], [6.446, 4.29, 14.697], [1.363, 6.406, 8.664], [2.426, 6.683, 11.064], [7.486, 5.762, 8.898], [6.693, 7.176, 8.785], [5.198, 10.013, 6.261], [7.78, 0.432, 9.877], [8.448, 8.192, 6.697], [7.703, 5.255, 10.461], [9.171, 6.135, 12.624], [10.499, 6.681, 6.297], [5.989, 3.708, 5.574], [4.138, 2.683, 10.363], [0.052, 7.476, 10.921], [3.377, 1.341, 7.514], [6.399, 9.391, 12.839], [1.363, 6.176, 7.036], [7.946, 9.934, 12.798], [5.959, 2.256, 6.324], [4.375, 7.529, 12.562], [1.162, 3.162, 7.4], [6.44, 9.789, 7.282], [7.127, 4.72, 13.225], [1.066, 6.345, 10.276], [8.235, 0.378, 11.465], [8.837, 1.728, 7.544], [5.156, 6.067, 6.204], [8.263, 9.516, 9.1], [6.666, 4.734, 7.944], [5.213, 7.354, 9.402], [0.63, 3.645, 11.81], [4.788, 8.552, 5.658], [6.501, 2.598, 11.7], [4.782, 6.089, 10.326], [4.737, 2.256, 7.424], [6.184, 0.806, 9.916], [1.644, 3.34, 8.955], [6.424, 5.077, 6.35], [5.32, 1.733, 11.016], [7.579, 4.683, 15.929], [2.021, 8.568, 18.91], [9.635, 3.047, 11.917], [8.926, 6.031, 8.215], [8.643, 1.626, 9.152], [3.774, 10.405, 6.93], [8.987, 3.694, 16.038], [7.72, 5.744, 12.03], [4.245, 7.67, 8.161], [7.83, 5.786, 5.849], [6.845, 7.067, 12.037], [1.404, 4.589, 6.713], [0.657, 7.654, 13.633], [10.04, 7.518, 12.483], [8.938, 6.659, 6.704], [8.978, 0.225, 6.932], [9.021, 8.766, 12.755], [2.813, 1.052, 9.011], [1.207, 4.135, 13.243], [2.572, 2.388, 9.949], [1.661, 2.454, 11.286], [3.831, 6.238, 11.675], [5.382, 8.611, 10.441], [8.029, 9.513, 7.49], [8.015, 7.795, 17.705], [9.592, 1.535, 24.132], [4.344, 9.368, 23.031], [0.846, 7.929, 24.555], [6.093, 1.533, 24.132], [7.656, 2.998, 19.067], [9.592, 6.784, 24.131], [2.618, 3.015, 19.654], [2.594, 8.252, 22.738], [7.842, 9.371, 23.034], [2.594, 6.781, 24.128], [4.395, 4.29, 20.843], [0.84, 5.489, 24.497], [0.843, 4.118, 23.029], [5.668, 5.856, 20.437], [7.838, 5.491, 24.504], [4.04, 8.391, 19.216], [5.582, 6.991, 18.666], [7.844, 2.683, 24.558], [3.36, 2.368, 14.462], [6.094, 3.004, 22.742], [6.034, 2.236, 17.607], [7.844, 7.932, 24.558], [4.342, 7.93, 24.557], [7.842, 4.121, 23.032], [2.833, 9.705, 14.353], [7.23, 5.993, 17.751], [6.157, 8.892, 16.838], [7.879, 9.48, 20.87], [2.593, 3.001, 22.737], [4.341, 2.68, 24.556], [4.202, 6.2, 16.598], [7.838, 0.242, 24.506], [9.581, 0.282, 22.547], [2.16, 4.532, 16.239], [1.034, 6.761, 16.613], [0.846, 2.68, 24.556], [2.589, 0.277, 22.546], [2.526, 5.025, 20.017], [6.194, 4.536, 18.895], [10.217, 4.683, 16.326], [2.186, 1.113, 20.477], [6.117, 6.885, 16.186], [0.817, 4.538, 20.96], [3.784, 6.746, 20.364], [0.844, 9.368, 23.03], [9.592, 8.256, 22.743], [6.088, 0.281, 22.546], [0.84, 0.239, 24.499], [4.343, 4.119, 23.029], [2.59, 5.527, 22.545], [7.721, 10.097, 16.656], [6.067, 2.333, 20.236], [6.093, 6.781, 24.131], [6.087, 5.53, 22.545], [6.03, 0.315, 20.327], [0.36, 1.984, 20.505], [3.104, 6.561, 14.96], [4.344, 0.238, 24.502], [8.079, 3.967, 20.876], [6.094, 8.254, 22.743], [4.564, 9.367, 20.913], [9.581, 5.531, 22.546], [8.692, 8.189, 19.53], [9.734, 0.466, 20.515], [9.593, 3.005, 22.743], [2.593, 1.532, 24.129], [9.585, 5.284, 20.33], [4.343, 5.488, 24.501], [0.925, 9.947, 20.988], [8.057, 1.087, 19.549], [10.192, 7.131, 20.039], [10.126, 9.609, 18.778], [3.744, 4.98, 18.235], [5.762, 9.613, 18.654], [4.128, 0.617, 14.091], [1.02, 5.106, 18.468], [1.116, 9.602, 18.2], [8.604, 2.552, 17.129], [0.563, 4.891, 10.762], [8.072, 2.419, 12.902], [8.739, 4.78, 18.489], [3.986, 8.19, 17.052], [4.998, 4.735, 15.225], [5.437, 10.499, 15.609], [1.674, 0.483, 18.563], [2.902, 4.276, 14.227], [4.597, 0.825, 12.163], [1.072, 9.381, 16.702], [9.08, 2.985, 14.633], [8.024, 0.573, 13.937], [1.865, 8.149, 15.136], [6.454, 2.671, 14.534], [7.076, 1.3, 16.096], [4.571, 2.964, 19.016], [7.632, 6.551, 20.152], [1.016, 5.289, 16.944]]}, "structure_after_r2SCAN": {"cell_angstrom": [10.5, 10.5, 30.0], "elements": "Si O O O O O O Si O Si O O Si O Si Si O O O O O O O Si O Si Si Si O Si O O Si O Si O O O Si Si O O O O O O Si Si O O O O O O Si Si O O O O O Si Si O O O O Si O Si O Si O Hf Hf O Hf Hf Hf O O Hf Hf O O Hf Hf O Hf O O O O O O O Hf O Hf Hf O O O Hf O O O O O O Hf O O Hf O O O Hf O O O Hf O O O Hf O Hf O O O O O O O Hf Hf O Hf Hf O O O O O O O Zr O P O O Zr O O O O O Zr O O O O Zr O Zr Zr O P", "tags": "0001010101010001011001101010100111000001011010011110001100101100101111101222212122212212112121222111122122112211111112222221122111212121122121111111111111111111111111111", "positions_angstrom": [[4.192, 7.309, 6.564], [10.113, 2.678, 7.24], [5.676, 0.878, 5.442], [3.764, 4.835, 12.414], [7.445, 2.252, 6.947], [4.122, 1.056, 19.298], [2.158, 2.069, 6.718], [5.725, 8.184, 11.943], [2.629, 6.923, 6.336], [6.405, 4.231, 14.487], [1.363, 6.406, 8.664], [2.439, 6.759, 11.046], [7.486, 5.762, 8.898], [6.693, 7.176, 8.785], [5.198, 10.013, 6.261], [7.75, 0.434, 9.818], [8.448, 8.192, 6.697], [7.736, 5.224, 10.422], [9.172, 6.136, 12.589], [10.499, 6.681, 6.297], [5.989, 3.708, 5.574], [4.162, 2.757, 10.236], [0.017, 7.475, 10.838], [3.377, 1.341, 7.514], [6.383, 9.382, 12.823], [1.363, 6.176, 7.036], [7.933, 9.919, 12.744], [5.959, 2.256, 6.324], [4.455, 7.416, 12.556], [1.162, 3.162, 7.4], [6.44, 9.789, 7.282], [7.055, 4.752, 13.062], [1.084, 6.367, 10.262], [8.161, 0.378, 11.413], [8.837, 1.728, 7.544], [5.156, 6.067, 6.204], [8.263, 9.516, 9.1], [6.666, 4.734, 7.944], [5.213, 7.354, 9.402], [0.636, 3.619, 11.74], [4.788, 8.552, 5.658], [6.553, 2.682, 11.462], [4.785, 6.065, 10.282], [4.737, 2.256, 7.424], [6.166, 0.812, 9.777], [1.644, 3.34, 8.955], [6.424, 5.077, 6.35], [5.352, 1.804, 10.849], [7.549, 4.64, 15.684], [2.022, 8.638, 18.544], [9.657, 2.983, 11.696], [8.926, 6.031, 8.215], [8.643, 1.626, 9.152], [3.774, 10.405, 6.93], [9.002, 3.728, 15.77], [7.733, 5.769, 11.955], [4.245, 7.67, 8.161], [7.83, 5.786, 5.849], [6.93, 7.136, 11.886], [1.404, 4.589, 6.713], [0.692, 7.666, 13.485], [10.028, 7.521, 12.4], [8.938, 6.659, 6.704], [8.978, 0.225, 6.932], [9.022, 8.775, 12.683], [2.813, 1.052, 9.011], [1.111, 4.081, 13.209], [2.595, 2.404, 9.921], [1.72, 2.449, 11.278], [3.828, 6.203, 11.618], [5.324, 8.621, 10.433], [8.029, 9.513, 7.49], [8.068, 7.784, 17.324], [9.6, 1.596, 23.75], [4.352, 9.429, 22.649], [0.853, 7.99, 24.173], [6.101, 1.594, 23.75], [7.659, 3.04, 18.736], [9.6, 6.845, 23.748], [2.641, 3.07, 19.342], [2.602, 8.312, 22.356], [7.85, 9.432, 22.652], [2.601, 6.842, 23.746], [4.419, 4.347, 20.492], [0.848, 5.549, 24.115], [0.851, 4.178, 22.647], [5.683, 5.903, 20.059], [7.846, 5.552, 24.122], [4.029, 8.449, 18.86], [5.572, 7.037, 18.249], [7.852, 2.744, 24.176], [3.332, 2.324, 14.386], [6.101, 3.064, 22.36], [6.075, 2.269, 17.288], [7.852, 7.993, 24.176], [4.35, 7.99, 24.174], [7.849, 4.182, 22.65], [2.95, 9.646, 14.057], [7.255, 6.014, 17.393], [6.175, 8.885, 16.513], [7.872, 9.52, 20.496], [2.601, 3.062, 22.355], [4.349, 2.741, 24.174], [4.24, 6.213, 16.324], [7.846, 0.302, 24.124], [9.589, 0.342, 22.165], [2.084, 4.478, 16.045], [1.076, 6.794, 16.385], [0.853, 2.74, 24.174], [2.596, 0.338, 22.164], [2.539, 5.072, 19.709], [6.195, 4.58, 18.534], [10.17, 4.803, 16.013], [2.207, 1.172, 20.1], [6.128, 6.892, 15.815], [0.816, 4.582, 20.613], [3.812, 6.808, 20.009], [0.851, 9.428, 22.648], [9.6, 8.316, 22.361], [6.096, 0.341, 22.164], [0.848, 0.299, 24.117], [4.351, 4.179, 22.647], [2.598, 5.588, 22.163], [7.754, 10.075, 16.428], [6.061, 2.373, 19.891], [6.101, 6.842, 23.749], [6.095, 5.591, 22.162], [6.043, 0.358, 19.96], [0.365, 2.032, 20.086], [3.094, 6.47, 14.721], [4.351, 0.299, 24.12], [8.088, 4.033, 20.509], [6.102, 8.315, 22.361], [4.543, 9.431, 20.542], [9.588, 5.592, 22.163], [8.696, 8.252, 19.138], [9.744, 0.522, 20.138], [9.6, 3.066, 22.361], [2.601, 1.592, 23.747], [9.615, 5.347, 19.939], [4.35, 5.548, 24.119], [0.93, 10.008, 20.604], [8.041, 1.124, 19.195], [10.188, 7.201, 19.666], [10.131, 9.68, 18.397], [3.733, 5.025, 17.947], [5.761, 9.622, 18.314], [4.166, 0.638, 13.908], [0.945, 5.132, 18.21], [1.121, 9.677, 17.838], [8.677, 2.549, 16.84], [0.622, 4.906, 10.751], [8.087, 2.39, 12.679], [8.742, 4.795, 18.128], [3.948, 8.218, 16.672], [4.972, 4.663, 15.051], [5.486, 10.517, 15.377], [1.693, 0.554, 18.181], [2.855, 4.212, 14.095], [4.667, 0.897, 12.006], [1.081, 9.452, 16.342], [9.077, 3.038, 14.356], [8.06, 0.586, 13.842], [1.967, 8.152, 14.92], [6.436, 2.623, 14.277], [7.162, 1.283, 15.848], [4.58, 3.012, 18.66], [7.625, 6.606, 19.734], [0.981, 5.322, 16.687]]}, "run_times": ["melt and quench of 2 cells with the learned potential PET-MAD, 64 runs (169 atoms): 2,249 to 5,240 s each on 4 vCPUs (AMD EPYC, Intel Xeon).", "r²SCAN relaxation, 126 runs (169 atoms): 118 to 813 s each on 16 vCPUs (AMD EPYC, Intel Xeon).", "HSE06 single point, 3 runs (169 atoms): 500 to 731 s each on 16 vCPUs (AMD EPYC)."]}